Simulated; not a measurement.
{"film": "Cu", "face": "Cu(111)", "precursor": "Cu(P(CH3)3)(acac)", "co_reactants": ["CH3CH2I", "H2"], "abbreviations": {"Hacac": "acetylacetone (enol), C5H8O2", "acac": "acetylacetonate, C5H7O2"}, "about": "A calculated cycle of thermal atomic layer deposition (ALD), in growth on one face of the film itself, so it says nothing of nucleation on another material. Its values are calculated, and use a measurement only where they say so. The precursor and the process may never have been tried, and volatility wasn't calculated. * marks an adsorbed species, (g) a gas and (s) a solid. Formulas show which atoms are joined, and no multiple bonds.", "caveat": "In rev-vdW-DF2's tests of this slab with Cl, CO and an adatom, a finer k-mesh than the energies' moved an energy of adsorption by up to 0.02 eV (1.4%), a wider cell (where the site was the same) by 0.03 eV (2.2%), and more held layers by 0.04 eV (3.0%), where the percentages are of those energies' mean size.", "series": ["Thermal ALD on Cu(111) with CH3CH2I and then H2, in which the metal's precursor changes", "Thermal ALD on Cu(111) from Cu(P(CH3)3)(acac), in which the co-reactant changes", "Thermal ALD from Cu(P(CH3)3)(acac) and CH3CH2I and then H2, in which the film or its face changes"], "conditions": "Cu(P(CH3)3)(acac) at 10 Pa for 2 s, then CH3CH2I at 100 Pa for 10 s, then H2 at 100 Pa for 10 s, each followed by 5 s in vacuum.", "method": {"slab": "The slab was cut from the crystal at rev-vdW-DF2's lattice (a = 3.608 Å), and is 6.2 Å thick, with its lowest 50% of atoms held.", "dft": "Plane-wave PAW DFT in our DFT code. Each adsorbed fragment and each step was calculated alone on a slab about 11 to 14 Å wide. Learned potentials proposed poses and paths, and rev-vdW-DF2 gave the structures and the adsorbates' harmonic vibrations. r²SCAN+rVV10, optB88-vdW and RPBE are single points on those. optB88-vdW is close kin to rev-vdW-DF2, so their agreement shows little. RPBE has no dispersion, and can leave a molecule unbound on those structures, which acts as a false barrier to its landing, so its kinetics means little for bulky precursors.", "network": "The steps were listed by rule: the loss of each ligand, the scissions of small fragments, chosen transfers of H and of ligands, and the ways to volatile products. A step outside that list may be faster. A metal complex or silane that any of our cycles doses is taken only in the pose in which it lands, even where a step makes it on the face. Some have a form that is lower by 0.2 to about 2 eV, so such a step can be far too slow. A larger ligand breaks down only by the one or two routes that a rough search with the learned potential PET-MAD found easiest, and takes H in one order. That choice matters: for one Ru precursor, adding other cycles' carbon fragments cut the growth 7 to 600 times, and the precursor's own deposition thousands of times.", "rates": "Harmonic transition-state theory, on the adsorbates' own modes less a saddle's lowest, with those under 50 cm⁻¹ raised to that, and ideal gases with their full entropy. There's no tunnelling, and equivalent paths count once. Diffusion and a molecule's landing in its adsorbed state are assumed to have no barrier. An atom joins or leaves a solid, with no barrier, as a bare adatom. On a flat face a lone one usually lies well above the solid, so the last ligand may leave more easily at a real step or island. A metal atom can also do so with one of the face's O, as at a kink, and in a further run with one halogen. Either can give etching, which may or may not be real. Where DFT's layers of a compound film's own elements, or of Al or Zn, gather into islands, atoms also pass straight between those and the solids, which can speed etching as well as growth, though a step's values are a lone adatom's. Other atoms first have to leave theirs.", "simulation": "Our own mean-field rate equations, with 15 sites a nm² and nothing fitted to measurements, ran from the clean face for up to 100 cycles. Residues can go on building up for thousands, so even a growth that isn't marked as still changing may later fall, or stop. By-products never return, one with a metal, Si or B but no C or H leaves no faster than its vapour pressure in that functional allows (where it isn't also a reactant, and the calculated solids and 100 Pa of O2 can make it up; RPBE's is often many powers of ten above the others', and can give false etching), and the face keeps its structure. In a cycle, residues stay on top and block the face, and a solid that their chemical potentials favour is only noted. The precursor was also run by itself, on the steps that all its cycles on this face share, and once more with its metal's carbides, nitrides, oxides and phosphides free to grow and one atomic layer of the film within reach. Any carbon of its own can also become graphite, with no barrier, in a third such run, and in no other. In those three its own O, and its N except on a nitride, are crowded as its other fragments are. No other solid has a surface of its own, so the model can miss the growth of an oxide that ends a real window. The cycles ended sooner only where they repeated exactly, or were very slow to integrate. Any others are marked as still changing if their deposit varied by over 5% plus 0.005 atoms a nm² in the last 30, unless they swing. A swing's mean can depend on the time steps. Bare foreign adatoms that are under 1e-20 a site name no solid, unless the face also holds islands of them, or bare carbon chains.", "crowding": "A fragment's binding weakens as in DFT's layers of it, or of one with the same two or more atoms other than H, and steeply beyond the densest, which a small cell can make too sharp for a large ligand. Any other, and NH3, is raised by the layer's spreading pressure times its van der Waals footprint, and if it's volatile by at most its binding. Any attraction in DFT's layers is left out, unless single atoms gather into islands. A gas with a calculated vapour pressure counts as volatile above 1e-4 Pa, a sharp switch that can itself start or stop the growth. Only this cycle's own layers lend their curves, so another cycle on this face may crowd the same fragment differently. A molecule that may lie on top of the layer takes almost no room, so one that evaporates slowly can pile up past a layer. A metal complex's saddle is raised as its reactants are, and any other by the mean of its two sides. There are no hydrogen bonds between unlike species, so NH3 and H2O are hindered too much. In 5678 of our rev-vdW-DF2 calculations of a fragment or a saddle in a layer of another, made after this rule was chosen, the mean rise was 0.52 eV, and 0.80 eV by this rule, whose mean error was 0.50 eV (77% of the rises' mean size). 40% of those layers were of O, CO, Cl or F, and 75% on pure metals. A full layer can jam, since a step's products need their whole size in it, which can give a false lack of growth. Growth can be very sensitive to those sizes: making one residue 7% smaller cut one cycle's a hundredfold, and giving fragments that differ only in H their own sizes, in place of one, moved some onsets by over 200 K, in several functionals alike. The model also assumes that H crowds only H, that bare metal atoms crowd only each other, that a co-reactant's own O, N, halogen, Si, B, Al or Zn species crowd only each other (but for O beside a halide or oxide precursor), and that all the rest crowd each other. In DFT's layers those groups do crowd each other. The assumption stands in for a real layer's defects and for reactions on top of it, so the groups' amounts can add up to more than a real face holds. One further run has a single group. Where a layer was calculated in two cells, and its lone fragment binds more strongly in the wider one than in the narrower, that gain is left out, as is any smaller repulsion."}, "checks_against_measurements": ["This model missed our pass mark against published processes (70% of each outcome right, and temperatures within 50 K, better than guessing their median and 75% in order). So did an earlier version, whose cases guided its changes. It ran at its own doses, on flat faces, and is fitted to no case, but wasn't built blind to any. Growth counted, self-limited or not, at any temperature that the paper tried, unless one foreign solid stayed favoured. The figures are rev-vdW-DF2's. Its new cases are too few for a pass. Of 6 processes that grew the metal, it grew it in 3, but all of those are just old cases with one more dose. In 6 that grew an oxide or a nitride, it grew no metal, but nothing else either. For 7 precursors, its temperatures of decomposition were a mean 219 K from the published ones (42% of the absolute temperature; +162 K with its sign), or 120 K (23%; +40 K) if their carbon can become graphite, against 85 K for guessing their median. Many of the published ones are only upper bounds, and one is disputed. On the old cases, which are no test of the changes, it grew the metal in 19 of the 24 that did (RPBE in 4, and rev-vdW-DF2 in 2 if every adsorbate crowds every other), and wrongly in 3 of the 11 that didn't. It was off by 78 K (16%; +58 K) in 18 lowest reported temperatures of growth, against 47 K for guessing, and by 267 K (50%; +255 K) in 8 of decomposition, or 126 K (24%; +37 K) with graphite, against 86 K. Temperatures outside 50 to 650 °C count as those ends, and without graphite 9 of the 15 precursors didn't decompose below 650 °C. Most of the processes that grew the metal burn the ligands of Ru, Rh or Ir, and none confirms the model's growth from a chloride, or of a silicide or an aluminide.", "The model also missed our pass mark on published processes for Co, Cu, Ni, Pt, W and four nitrides, with no silicide or aluminide among them. They were listed beforehand, but the model was then changed after runs on closely related cycles, and a few weren't calculated. In rev-vdW-DF2 it grew the metal in 13 of 15 that did (7 if every adsorbate crowds every other, and 4 in RPBE), though two of those were only a Cu precursor's own decomposition. The count stayed at 13 until more of nitrogen's steps were added, which made it 14, but that came after these results had been seen, so the gain is no test. It grew the metal in just 2 of 12 more that had been set aside as poorer tests. It grew a conducting nitride in 2 of 10 that did, and only from 450 °C. Of 28 that gave an oxide, another nitride or nothing, it wrongly grew the conductor in 11 (4 with that crowding), and nothing in 14. With O₂ or O₃ as the only co-reactant, all 12 processes of Co, Cu, Ni and W really gave oxides, but it gave the metal in 7. It was off by a mean 122 K (23% of the absolute temperature; +89 K with its sign) in 11 lowest reported temperatures of growth, most of all on the nitrides, against 79 K for guessing their median. In 11 temperatures of decomposition, many only bounds and none on Cu or Ni, it was off by 264 K (51%; +264 K), or 135 K (26%; +84 K) with graphite, against 66 K. Those figures count as 650 °C the 2 that didn't grow below that, and the 7 that didn't decompose (1 with graphite).", "Against the tabulated enthalpies of 26 whole reactions of 12 precursors (halides, carbonyls and RuO₄), for each molecule of precursor, the mean absolute error was 1.57 eV (47% of the mean size) in rev-vdW-DF2, 1.59 (47%) in r²SCAN+rVV10, 1.94 (57%) in optB88-vdW and 1.76 (52%) in RPBE. Every one was too far uphill in every method, so the methods' spread doesn't show this error. VASP repeated three of them in all but RPBE, and was a further 0.05 to 0.36 eV uphill (2% to 13% of the error). In rev-vdW-DF2, 93 differences between them of over 0.3 eV (5.1 on average) were 15% off, and 95% had the right sign. So rev-vdW-DF2 missed our pass mark (0.5 eV and 15%). For 3 that burn two precursors' ligands, the mean absolute error was 5.53 eV (8.9% of the mean size) in rev-vdW-DF2, 4.46 (7.1%) in r²SCAN+rVV10, 5.67 (9.1%) in optB88-vdW and 4.88 (7.8%) in RPBE. So rev-vdW-DF2 missed our pass mark (the same).", "Against 15 barriers of small molecules on Ru, Rh, Ir and NiAl, derived from measurements (three are those of functionals that match molecular beams, one of them RPBE), the mean absolute error was 0.41 eV (46% of the mean size) in rev-vdW-DF2, 0.50 (55%) in r²SCAN+rVV10, 0.35 (39%) in optB88-vdW and 0.16 (18%) in RPBE. On average rev-vdW-DF2 put the 7 from the gas 0.56 eV (77%) too low, the 5 splittings on the surface 0.29 eV (31%) too low and the 3 recombinations 0.28 eV (22%) too high. In rev-vdW-DF2, 29 differences between them of over 0.2 eV (0.87 on average) were 58% off, and 86% had the right sign. So rev-vdW-DF2 missed our pass mark (0.2 eV and 25%, with differences under 50% off and 85% right in sign). RPBE met it. Trends between faces are barely tested. No measured case had a halogen, a precursor or a large ligand, or was on Mo or a silicide.", "Against 9 binding energies of H, O and small molecules on Ru, Rh and Ir, derived from measurements, the mean absolute error was 0.33 eV (29% of the mean size) in rev-vdW-DF2, 0.49 (43%) in r²SCAN+rVV10, 0.33 (29%) in optB88-vdW and 0.29 (25%) in RPBE. In rev-vdW-DF2, all of them were too strong. RPBE's error is mostly that of NH₃ and two alkanes, which it binds too weakly or not at all. In rev-vdW-DF2, 7 differences between them of over 0.2 eV (0.61 on average) were 25% off, and 100% had the right sign. So rev-vdW-DF2 missed our pass mark (0.2 eV and 25%, with differences under 50% off and 85% right in sign). Trends between faces are barely tested. No measured case had a halogen, a precursor or a large ligand, or was on Mo or a compound."], "this_network": {"fragments": 71, "steps": {"with a saddle": 92, "with no saddle on their lowest proposed path": 1, "with an estimated top": 5, "dropped, since a fragment of theirs falls apart by itself": 1}, "layers": 14}, "how_steps_are_given": "Each functional's list is the reaction energy and the barrier (electronic, in eV), and log10 of the rate constant per second at 200, 300 and 400 °C. All are for the bare face, and count from reactants that lie apart, so crowding changes them. A rate is the constant times each reactant's coverage, and a landing's is for one site at its dose's pressure. The bonds and the prefactor are rev-vdW-DF2's, and the prefactor goes with the electronic barrier at 300 °C. The lists of fastest steps rank only scissions, chosen transfers and desorption, and not additions or most other reverse steps, which may be faster.", "cycle": {"simulation": "rev-vdW-DF2's at 50 °C", "outcome": "unlimited growth", "its last cycle's balance for each Cu atom, to two figures, without traces but with side reactions, which an endless supply of gas can make huge": "2 Cu(P(CH3)3)(acac)(g) → Cu(s) + Cu(acac)2(g) + 2 P(CH3)3(g)", "route": "One closed route along that cycle's net flows, for one unit of Cu. Others run beside it, so its net reaction needn't be the balance. On balance this route takes up no CH3CH2I and H2.", "net": {"reaction": "2 Cu(P(CH3)3)(acac)(g) → Cu(s) + Cu(acac)2(g) + 2 P(CH3)3(g)", "electronic energy, and free energy at 200, 300 and 400 °C with each gas at 1 bar, in eV": {"rev-vdW-DF2": [0.54, -0.07, -0.18, -0.28], "r²SCAN+rVV10": [0.28, -0.33, -0.44, -0.55], "optB88-vdW": [0.55, -0.06, -0.17, -0.28], "RPBE": [0.63, 0.02, -0.09, -0.19]}, "agreement": "The functionals agree on the sign at 300 °C, where they differ by up to 0.35 eV, or 159% of its mean size.", "by_other_methods": {"about": "Enthalpy at 298 K, partly from measurement. The gases and the solid's free atoms are in each method, in Gaussians, with rev-vdW-DF2's vibrations. The atoms condense by their elements' measured enthalpies of sublimation (CRC Handbook, 2000), and a compound forms from its elements in rev-vdW-DF2. It has no spin–orbit coupling, whose lowering of a heavy atom would put deposition further downhill. No rate or simulation uses it. Against the tabulated enthalpies of 12 reductions of gaseous halides and oxides by H₂, the mean absolute error was 0.46 eV (20% of the mean size) in ωB97M-V, 0.55 (23%) in ωB97M(2) and 0.35 (15%) in CCSD(T). So ωB97M-V missed our pass mark (0.5 eV and 15%). On the 26 reactions by which the slabs' methods were checked, the mean absolute error was 0.72 eV (21% of the mean size) in ωB97M-V, 0.85 (25%) in ωB97M(2) and 0.32 (9.4%) in CCSD(T). On the 3 that burn ligands, the mean absolute error was 1.68 eV (2.7% of the mean size) in ωB97M-V, 1.68 (2.7%) in ωB97M(2) and 0.32 (2.1%) in CCSD(T) (on the 1 that gave a value). No scored case had Rh or Ir.", "enthalpy_at_25_°C_eV": {"ωB97M-V": 0.35, "ωB97M(2)": 1.18}}}, "doses": [{"dose": "Cu(P(CH3)3)(acac)", "sum": "2 Cu(P(CH3)3)(acac)(g) → Cu(s) + Cu(acac)2(g) + 2 P(CH3)3(g)", "steps": [{"step": "Cu(P(CH3)3)(acac)(g) → Cu(P(CH3)3)(acac)*", "times": "2", "rev-vdW-DF2": [-1.8, 0.0, 3.7, 3.7, 3.6], "r²SCAN+rVV10": [-2.34, 0.0, 3.7, 3.7, 3.6], "optB88-vdW": [-2.01, 0.0, 3.7, 3.7, 3.6], "RPBE": [0.26, 0.26, -4.7, -4.1, -3.6]}, {"step": "Cu(P(CH3)3)(acac)* → Cu(acac)* + P(CH3)3*", "times": "2", "rev-vdW-DF2": [-0.07, 0.37, 8.0, 8.7, 9.2], "r²SCAN+rVV10": [-0.1, 0.32, 8.6, 9.2, 9.6], "optB88-vdW": [0.0, 0.39, 7.8, 8.6, 9.1], "RPBE": [-0.36, 0.61, 5.4, 6.6, 7.4], "bonds_at_the_saddle": "Cu–P 2.53 Å", "log10_prefactor": 12.0}, {"step": "Cu(acac)* → Cu* + acac*", "rev-vdW-DF2": [0.57, 0.67, 5.7, 7.0, 7.8], "r²SCAN+rVV10": [0.52, 0.65, 5.9, 7.1, 7.9], "optB88-vdW": [0.53, 0.62, 6.3, 7.4, 8.2], "RPBE": [0.96, 1.08, 1.3, 3.3, 4.7], "bonds_at_the_saddle": "Cu–O 2.54 Å", "log10_prefactor": 12.8}, {"step": "Cu(acac)* + acac* → Cu(acac)2*", "rev-vdW-DF2": [0.04, 0.14, 10.9, 11.1, 11.3], "r²SCAN+rVV10": [0.05, 0.14, 10.8, 11.1, 11.3], "optB88-vdW": [-0.02, 0.09, 11.4, 11.6, 11.7], "RPBE": [0.54, 0.54, 7.2, 8.2, 9.0], "bonds_at_the_saddle": "Cu–O 2.41 Å", "log10_prefactor": 12.4}, {"step": "Cu(acac)2* → Cu(acac)2(g)", "rev-vdW-DF2": [1.55, 1.55, 1.6, 4.4, 6.4], "r²SCAN+rVV10": [2.0, 2.0, -3.2, 0.4, 2.9], "optB88-vdW": [1.8, 1.8, -1.0, 2.2, 4.5], "RPBE": [-0.94, 0.0, 13.0, 13.1, 13.1], "log10_prefactor": 18.0}, {"step": "P(CH3)3* → P(CH3)3(g)", "times": "2", "rev-vdW-DF2": [1.46, 1.46, 1.7, 4.2, 6.0], "r²SCAN+rVV10": [1.77, 1.77, -1.5, 1.5, 3.7], "optB88-vdW": [1.51, 1.51, 1.2, 3.8, 5.6], "RPBE": [0.48, 0.48, 12.2, 12.8, 13.1], "log10_prefactor": 17.1}, {"step": "Cu* → Cu(s)", "reaction_energy_eV": {"rev-vdW-DF2": -0.81, "r²SCAN+rVV10": -0.97, "optB88-vdW": -0.76, "RPBE": -0.7}}]}]}, "competing_reactions": {"fastest_steps_of_each_reactant_and_ligand": {"Cu(P(CH3)3)(acac)*": [{"step": "Cu(P(CH3)3)(acac)* → Cu(P(CH3)3)* + acac*", "rev-vdW-DF2": [0.33, 0.37, 9.1, 9.7, 10.2], "r²SCAN+rVV10": [0.28, 0.33, 9.5, 10.1, 10.5], "optB88-vdW": [0.36, 0.37, 9.0, 9.7, 10.2], "RPBE": [0.06, 0.37, 9.0, 9.7, 10.2], "bonds_at_the_saddle": "Cu–O 2.34 Å", "log10_prefactor": 13.0}, {"step": "Cu(P(CH3)3)(acac)* → Cu(acac)* + P(CH3)3*", "values": "as above"}, {"step": "Cu(P(CH3)3)(acac)* + H* → Cu(P(CH3)3)* + Hacac*", "note": "Its top isn't a converged saddle, but is held where a learned potential's was.", "rev-vdW-DF2": [0.24, 0.9, 4.6, 6.2, 7.4], "r²SCAN+rVV10": [0.56, 1.08, 2.7, 4.6, 6.0], "optB88-vdW": [0.27, 0.95, 4.1, 5.8, 7.0], "RPBE": [-0.36, 0.87, 4.9, 6.5, 7.6], "log10_prefactor": 14.2}, {"step": "Cu(P(CH3)3)(acac)* → Cu(P(CH3)3)(acac)(g)", "rev-vdW-DF2": [1.8, 1.8, -0.5, 2.7, 4.9], "r²SCAN+rVV10": [2.34, 2.34, -6.2, -2.0, 1.0], "optB88-vdW": [2.01, 2.01, -2.7, 0.9, 3.4], "RPBE": [-0.26, 0.0, 13.0, 13.1, 13.1], "log10_prefactor": 18.6}], "CH3CH2I*": [{"step": "CH3CH2I* → C2H5* + I*", "rev-vdW-DF2": [-0.65, 10.0, 10.6, 11.1], "r²SCAN+rVV10": [-0.97, 0.17, 13.0, 13.1, 13.1], "optB88-vdW": [-0.62, 0.43, 10.3, 10.9, 11.3], "RPBE": [-0.43, 0.51, 9.5, 10.2, 10.8], "bonds_at_the_saddle": "C–I 3.60 Å", "log10_prefactor": 14.7}, {"step": "CH3CH2I* → CH3CH2I(g)", "rev-vdW-DF2": [0.67, 0.67, 9.4, 10.5, 11.2], "r²SCAN+rVV10": [0.88, 0.88, 7.2, 8.7, 9.7], "optB88-vdW": [0.72, 0.72, 8.9, 10.1, 10.9], "RPBE": [-0.15, 0.0, 13.0, 13.1, 13.1], "log10_prefactor": 16.4}, {"step": "CH3CH2I* → CH3CHI* + H*", "rev-vdW-DF2": [0.69, 1.5, -1.7, 0.8, 2.5], "r²SCAN+rVV10": [0.49, 1.41, -0.8, 1.5, 3.2], "optB88-vdW": [0.74, 1.59, -2.7, 0.0, 1.8], "RPBE": [0.98, 1.81, -5.0, -2.0, 0.2], "bonds_at_the_saddle": "C–H 1.63 Å", "log10_prefactor": 14.0}], "H2*": [{"step": "H2* → H2(g)", "rev-vdW-DF2": [0.04, 0.04, 11.2, 11.1, 11.0], "r²SCAN+rVV10": [0.05, 0.05, 11.1, 11.1, 11.0], "optB88-vdW": [0.05, 0.05, 11.1, 11.0, 11.0], "RPBE": [-0.02, 0.0, 11.9, 11.6, 11.5], "log10_prefactor": 11.4}, {"step": "H2* → 2 H*", "rev-vdW-DF2": [-0.37, 0.55, 4.8, 5.6, 6.2], "r²SCAN+rVV10": [-0.67, 0.33, 7.1, 7.5, 7.7], "optB88-vdW": [-0.27, 0.67, 3.5, 4.6, 5.3], "RPBE": [-0.19, 0.75, 2.7, 3.9, 4.7], "bonds_at_the_saddle": "H–H 1.00 Å", "log10_prefactor": 10.4}], "acac*": [{"step": "acac* → CH3C(O)CHC(CH2)O* + H*", "rev-vdW-DF2": [0.44, 1.16, 1.4, 3.2, 4.5], "r²SCAN+rVV10": [0.18, 1.05, 2.5, 4.1, 5.3], "optB88-vdW": [0.57, 1.29, -0.1, 2.0, 3.5], "RPBE": [0.95, 1.57, -3.0, -0.4, 1.4], "bonds_at_the_saddle": "C–H 1.68 Å", "log10_prefactor": 13.4}, {"step": "acac* → CH3C(CH)O* + CH3CO*", "rev-vdW-DF2": [1.1, 1.28, -0.8, 1.4, 3.1], "r²SCAN+rVV10": [1.03, 1.26, -0.6, 1.6, 3.2], "optB88-vdW": [1.2, 1.38, -1.9, 0.6, 2.3], "RPBE": [1.09, 1.5, -3.2, -0.5, 1.4], "bonds_at_the_saddle": "C–C 2.19 Å", "log10_prefactor": 12.7}], "P(CH3)3*": [{"step": "P(CH3)3* → P(CH3)3(g)", "values": "as above"}, {"step": "P(CH3)3* → P(CH3)2* + CH3*", "rev-vdW-DF2": [0.85, 1.66, -4.4, -1.4, 0.7], "r²SCAN+rVV10": [0.63, 1.66, -4.4, -1.4, 0.8], "optB88-vdW": [0.95, 1.71, -4.9, -1.8, 0.4], "RPBE": [1.01, 1.84, -6.2, -2.9, -0.5], "bonds_at_the_saddle": "C–P 2.58 Å", "log10_prefactor": 13.3}]}, "the_precursor_alone": {"about": "One dose and purge of the precursor on the clean face at 400 °C, in rev-vdW-DF2's simulation.", "gases_given_off_less_taken_up_per_nm2": {"Cu(P(CH3)3)(acac)(g)": -88, "P(CH3)3(g)": 88, "Cu(acac)2(g)": 38, "CH2CO(g)": 6.7, "Hacac(g)": 5.1, "H2O(g)": 2.6, "CH3CCH(g)": 2.4}, "left_on_each_nm2": {"CH3C(C)O*": 2.9, "CH2CC*": 1.2, "O*": 1.1, "CH3CC*": 0.084, "CH3C(CH)O*": 0.054}, "one_of_its_routes": "Cu(P(CH3)3)(acac)(g) → 1/2 Cu(s) + 1/2 Cu(acac)2(g) + P(CH3)3(g)", "steps": [{"step": "Cu(P(CH3)3)(acac)(g) → Cu(P(CH3)3)(acac)*", "values": "as above"}, {"step": "Cu(P(CH3)3)(acac)* → Cu(acac)* + P(CH3)3*", "values": "as above"}, {"step": "Cu(acac)* → Cu* + acac*", "times": "1/2", "values": "as above"}, {"step": "Cu(acac)* + acac* → Cu(acac)2*", "times": "1/2", "values": "as above"}, {"step": "Cu(acac)2* → Cu(acac)2(g)", "times": "1/2", "values": "as above"}, {"step": "P(CH3)3* → P(CH3)3(g)", "values": "as above"}, {"step": "Cu* → Cu(s)", "times": "1/2", "values": "as above"}]}, "by_thermodynamics": {"about": "Each reactant's most favourable overall reaction by itself or with the film, whatever its rate, among the calculated solids and this network's gases, by rev-vdW-DF2's free energy at 300 °C.", "Cu(P(CH3)3)(acac)": {"reaction": "2 Cu(s) + Cu(P(CH3)3)(acac)(g) → Cu3P(s) + 3 C(s) + CO2(g) + 4 CH4(g)", "electronic energy, and free energy at 200, 300 and 400 °C with each gas at 1 bar, in eV": {"rev-vdW-DF2": [-2.34, -4.97, -5.47, -5.94], "r²SCAN+rVV10": [-2.42, -5.05, -5.55, -6.03], "optB88-vdW": [-2.23, -4.86, -5.36, -5.83], "RPBE": [-2.19, -4.82, -5.31, -5.79]}, "agreement": "The functionals agree on the sign at 300 °C, where they differ by up to 0.24 eV, or 4% of its mean size."}, "CH3CH2I": {"reaction": "Cu(s) + CH3CH2I(g) → CuI(s) + 3/4 C(s) + 5/4 CH4(g)", "electronic energy, and free energy at 200, 300 and 400 °C with each gas at 1 bar, in eV": {"rev-vdW-DF2": [-1.14, -1.24, -1.25, -1.26], "r²SCAN+rVV10": [-1.24, -1.33, -1.35, -1.36], "optB88-vdW": [-1.25, -1.35, -1.36, -1.37], "RPBE": [-0.77, -0.87, -0.88, -0.89]}, "agreement": "The functionals agree on the sign at 300 °C, where they differ by up to 0.48 eV, or 40% of its mean size."}, "H2": "none"}, "decomposition_in_the_gas": {"method": "Single points in Gaussian bases in our DFT code, on PBE0-D3(BJ) structures, for the single steps that a search with the learned potential OrbMol-v2 found likeliest. Saddles have transition-state theory's rates, and bonds that break without one a ceiling, from rejoining at every collision. The rates are for 10 Pa of the vapour in 100 Pa of N2, and are forward ones alone, so less is lost where the products rejoin. Surfaces, chains and routes of several steps aren't counted, and can be far faster. Against 5 measured rates of silanes' and aluminium alkyls' eliminations at high pressure, the rates were off by a mean factor of 18.1 in ωB97M-V, 19.8 in PBE0-D3(BJ) and 86.0 in r²SCAN-D4. As free-energy barriers, in ωB97M-V, 8 differences between them of over 0.2 eV (0.68 on average) were 29% off, and 100% had the right sign. So ωB97M-V missed our pass mark (tenfold, with differences under 50% off and 85% right in sign). No transition metal's rate was checked, nor the slowing at low pressure. These rates aren't in the simulation.", "Cu(P(CH3)3)(acac)": {"fastest_at_400_°C": "Cu(P(CH3)3)(acac) → Cu(acac) + P(CH3)3", "log10 of a ceiling on the calculated channels' forward rate per second at 200, 300 and 400 °C": {"ωB97M-V": [-0.7, 2.6, 4.8], "PBE0-D3(BJ)": [-2.0, 1.4, 3.9], "r²SCAN-D4": [-4.5, -0.6, 2.1], "ωB97M(2)": [-3.0, 0.6, 3.1], "CCSD(T)": [-1.6, 1.8, 4.1]}}, "CH3CH2I": {"fastest_at_400_°C": "CH3CH2I → C2H5 + I", "log10 of a ceiling on the calculated channels' forward rate per second at 200, 300 and 400 °C": {"ωB97M-V": [-9.1, -5.1, -2.4], "PBE0-D3(BJ)": [-9.4, -5.3, -2.5], "r²SCAN-D4": [-8.0, -4.2, -1.5], "ωB97M(2)": [-10.2, -6.0, -3.1], "CCSD(T)": [-10.0, -5.8, -3.0]}}, "H2": {"fastest_at_400_°C": "H2 → 2 H", "log10 of a ceiling on the calculated channels' forward rate per second at 200, 300 and 400 °C": {"ωB97M-V": [-39.8, -31.6, -25.8], "PBE0-D3(BJ)": [-38.0, -30.1, -24.5], "r²SCAN-D4": [-39.4, -31.3, -25.6], "ωB97M(2)": [-39.8, -31.6, -25.8], "CCSD(T)": [-40.2, -31.9, -26.1]}}}}, "simulated_growth": {"about": "Simulated every 25 °C. Growth is the metal's atoms a nm² in the last cycle, and counts from 0.15. It's unlimited, as in chemical vapour deposition, if it's over 30 or if a dose of the precursor by itself still deposits over a quarter as much after 200 to 1,900 s of it, on the shared steps, which lack any traps or routes that this cycle's add. That deposit may then still be changing, by tenfold or more. What one reactant deposits otherwise is named at about that share, and etching is a net loss of the metal. Such rates assume an endless supply of gas. Self-limited growth needn't be saturated, since the cycle may clear the residues that stop a reactant by itself. A window is where growth is self-limited, the metal's share of the deposit is within 9 at.% of the film's, the precursor doesn't go on depositing with its residues, and no foreign solid is named. One is named only if it's favoured at the end of every dose (in unlimited growth, of the precursor's), among the elements and the incomplete set of compounds, nearly all binary, that were calculated. The face also has to hold over one atom a nm² of each of its foreign elements, even if only in whole ligands, so a solid may be favoured within a window too. Of several, the one that gains most for each of its atoms is named, though another may be more stable. All four functionals put every checked deposition from a halide, a carbonyl or RuO4 too far uphill, by about half of its enthalpy's mean size, so a lack of growth, or etching, may be false even where they agree.", "doubt": "The precursor's carbon has no sink in the model's main runs, so any that stays shuts the face, and limits the growth by assumption. A lack of deposition by the precursor alone, or a window's upper end, is therefore no sign that it's stable. In the other limit, if its carbon can also become graphite with no barrier, which may be too easy, the precursor alone first goes on depositing at 50 °C in rev-vdW-DF2. Only bare C atoms and chains become graphite, so any other fragments can jam the face, and delay that by over 100 K. Growth counts as self-limited at 450 to 500 °C in rev-vdW-DF2; 450 to 600 °C in r²SCAN+rVV10; 475 to 500 °C in optB88-vdW, though it's unlimited at a lower temperature. Only thresholds tell the two apart, so it may still rise in step with the dose. Up to 400 °C the film is etched as CuI in only some functionals (375 to 400 °C in RPBE), so that may be their error. At 375 °C that gas's vapour pressure is about 1e-5 Pa in rev-vdW-DF2, 1e-8 Pa in r²SCAN+rVV10, 1e-5 Pa in optB88-vdW and 1e2 Pa in RPBE. Whether rev-vdW-DF2 has a window rests on which adsorbates are assumed to crowd each other.", "rev-vdW-DF2": {"°C": [100, 150, 200, 250, 300, 350, 400], "Cu in a cycle": [30000, 41000, 44000, 5800, 1400, 190, 50], "Cu from the precursor alone, with no sink for its carbon": [19000, 2100, 0.0054, 0, 0.014, 0.017, 0], "Cu from the precursor alone, if its residues can form solids, and its carbon graphite, with no barrier": [19000, 2100, 0.0055, 0, 0.014, 0.017, 0], "still_changing_in_the_last_cycle": "125 to 150 °C", "C left in broken ligands by its first dose": [0.78, 3.4, 10, 17, 17, 14, 13]}, "r²SCAN+rVV10": {"°C": [100, 150, 200, 250, 300, 350, 400], "Cu in a cycle": [28000, 71000, 60000, 2500, 7700, 580, 70], "Cu from the precursor alone, with no sink for its carbon": [2600, 13000, 0, 0, 0, 0.0063, 0.011], "Cu from the precursor alone, if its residues can form solids, and its carbon graphite, with no barrier": [2600, 13000, 0, 0, 0, 0.01, 0.021], "C left in broken ligands by its first dose": [4.6, 7.6, 13, 12, 17, 17, 16]}, "optB88-vdW": {"°C": [100, 150, 200, 250, 300, 350, 400], "Cu in a cycle": [58000, 76000, 3500, 1600, 3600, 750, 140], "Cu from the precursor alone, with no sink for its carbon": [56000, 74000, 0.02, 0.01, 0.029, 0.029, 0], "the same if its residues can form solids": [56000, 74000, 0.025, 0.017, 0.029, 0.062, 0.11], "Cu from the precursor alone, if its residues can form solids, and its carbon graphite, with no barrier": [56000, 74000, 0.025, 0.017, 0.029, 0.062, 0.12], "still_changing_in_the_last_cycle": "175 °C", "C left in broken ligands by its first dose": [0.081, 0.45, 4.9, 16, 17, 15, 12]}, "RPBE": {"°C": [100, 150, 200, 250, 300, 350, 400], "Cu in a cycle": [0, 0, 0, 0, -0.04, -0.31, -1.3], "Cu from the precursor alone, with no sink for its carbon": [0, 0, 0, 0, 0, 0, 0], "Cu from the precursor alone, if its residues can form solids, and its carbon graphite, with no barrier": [0, 0, 0, 0, 0, 0, 0], "C left in broken ligands by its first dose": [0, 0, 0, 0, 0, 0, 0], "at_325_°C_where_the_cycles_give_no_growth": {"left_on_each_nm2": {"I*": 3.2}}}, "rev-vdW-DF2, if every adsorbate crowds every other": {"50 to 325 °C": "no growth of Cu", "350 to 375 °C": "unlimited growth, with solid C favoured", "400 to 625 °C": "self-limited growth", "650 °C": "etching"}, "rev-vdW-DF2, if a metal atom can join or leave the film with one halogen, as at a kink": {"50 to 300 °C": "unlimited growth", "325 to 425 °C": "unlimited growth, with solid C favoured", "450 to 500 °C": "self-limited growth", "525 to 650 °C": "etching"}}, "one_simulated_cycle": {"about": "Cycle 100 of rev-vdW-DF2's simulation at 50 °C, on each nm². Only the largest amounts are given.", "doses": [{"dose": "Cu(P(CH3)3)(acac)", "gases_given_off_less_taken_up": {"Cu(P(CH3)3)(acac)(g)": -3600, "P(CH3)3(g)": 3600, "Cu(acac)2(g)": 1800, "Hacac(g)": 0.049, "H2(g)": 0.0068}, "left_after_its_purge": {"I*": 6.2, "acac*": 2.4, "P(CH3)3*": 0.18, "H*": 0.059}}, {"dose": "CH3CH2I", "gases_given_off_less_taken_up": {"Hacac(g)": 0.048, "P(CH3)3(g)": 0.034}, "left_after_its_purge": {"I*": 6.2, "acac*": 2.3, "P(CH3)3*": 0.15}}, {"dose": "H2", "gases_given_off_less_taken_up": {"Hacac(g)": 0.24, "H2(g)": -0.17, "P(CH3)3(g)": 0.0058}, "left_after_its_purge": {"I*": 6.2, "acac*": 2.1, "P(CH3)3*": 0.14, "H*": 0.12}}]}, "simulated_window_up_to_400_°C": {"rev-vdW-DF2": "none", "r²SCAN+rVV10": "none", "optB88-vdW": "none", "RPBE": "none", "agreement": "No functional has one.", "rev-vdW-DF2, if every adsorbate crowds every other": "400 °C", "rev-vdW-DF2, if a metal atom can join or leave the film with one halogen, as at a kink": "none"}}